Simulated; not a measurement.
{"formula": "Co2ZnAl", "space_group": "P4/mmm", "property": "Bader charges", "method": {"name": "r²SCAN, with Bader's analysis of the density", "program": "our DFT code", "known_error": "In our tests on over 100 crystals, our DFT code's and VASP's mean charges of an element differed by 0.01 e in the median, and by about 0.3 e at most, in perchlorates, where our DFT code's match a calculation with all the electrons."}, "notes": ["A Bader charge is not an oxidation state: in a salt it's usually smaller, and in an alloy it also counts how the atoms share the space.", "Our own script averages the atoms' charges, and gives any maximum of the density on a bond between two like atoms of a non-metal or metalloid to those atoms.", "Electrons between the atoms, as in an electride, count as an atom's unless the density has a maximum there.", "The remaining notes are on the crystal's structure and ground state.", "r²SCAN puts the magnetic metals Cr, Fe and Co too low in energy beside many of their compounds, so one that has been made can seem unstable, most of all where that element is among its competing phases.", "r²SCAN can give a metal moments that are too large, or that the real one lacks, and can choose the wrong order."], "values": {"mean_charges_e": {"Co": -1.06, "Zn": 0.13, "Al": 1.99}, "mean_basin_volumes_Å3": {"Co": 14.9, "Zn": 11.2, "Al": 5.1}}, "structure": {"cell": {"a": 2.834, "c": 5.736}, "sites": [["Co", "2g", 0, 0, 0.2533], ["Zn", "1c", 0.5, 0.5, 0], ["Al", "1d", 0.5, 0.5, 0.5]], "relaxed_in": "r²SCAN", "starting_structure": "a calculated one from the Alexandria database"}, "ground_state": {"method": "r²SCAN", "program": "our DFT code", "energy_above_hull_meV_per_atom": 88, "magnetic_order": "antiferromagnetic"}, "run_times": {"this_property": ["Our DFT code, r²SCAN single point with Bader charges (8 atoms, 2,304 k-points, spin-polarised): 42 s on 16 vCPUs (AMD EPYC)."]}}